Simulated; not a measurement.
{"formula": "Ag8SnSe6", "space_group": "Pmn2_1", "property": "an insulator's gap by GW with its levels iterated, and r²SCAN's screening held", "method": {"name": "evGW₀, starting from the crystal as relaxed in r²SCAN", "program": "VASP 6.6.1; our DFT code", "as_run": ["evGW₀, by VASP on top of our DFT code's G₀W₀, on the structure that r²SCAN relaxed in our DFT code, without spin–orbit coupling or phonons. The levels in G are iterated, while the orbitals and the screening stay r²SCAN's."], "by_quantity": ["band gap, least direct gap: evGW₀"], "in_general": "The quasiparticle levels are put back into the Green's function until they reproduce themselves, while the orbitals and the screening stay r²SCAN's. That suits s and p semiconductors, and fails where r²SCAN's bands are poor. Spin–orbit coupling and phonons are left out. On nine simple solids it missed measured gaps, with phonons' effect removed, by 0.1 eV on average and 0.4 at worst. Those tests extrapolated the basis, where this calculation takes our DFT code's correction for it, and their errors needn't hold where compact d or f levels form a band edge. Our DFT code calculates the first step and VASP the further cycles. Our own scripts extrapolate the first step in k-points, apply our DFT code's correction for the incomplete basis, add the cycles' change, and interpolate onto denser bands."}, "notes": ["evGW₀, by VASP on top of our DFT code's G₀W₀, on the structure that r²SCAN relaxed in our DFT code, without spin–orbit coupling or phonons. The levels in G are iterated, while the orbitals and the screening stay r²SCAN's."], "caution": "Some of these results are doubtful; see the notes after them.", "structure": {"cell": {"a": 8.057, "b": 7.843, "c": 11.028}, "sites": [["Ag", "2a", 0, 0.1224, 0], ["Ag", "2a", 0, 0.2096, 0.4288], ["Ag", "4b", 0.2181, 0.6663, 0.0978], ["Ag", "4b", 0.212, 0.612, 0.8244], ["Ag", "4b", 0.1921, 0.0338, 0.2226], ["Sn", "2a", 0, 0.7486, 0.475], ["Se", "2a", 0, 0.3128, 0.2031], ["Se", "2a", 0, 0.5007, 0.6225], ["Se", "2a", 0, 0.7915, 0.9561], ["Se", "2a", 0, 1.0051, 0.613], ["Se", "4b", 0.2405, 0.2538, 0.8479]], "relaxed_in": "r²SCAN", "starting_structure": "a measured one from the Crystallography Open Database"}, "values": {"band_gap_by_evGW₀_in_eV": 0.98, "least_direct_gap_by_evGW₀_in_eV": 0.98}, "notes_on_the_results": {"notes": ["Band gap by evGW₀: 0.98 eV, direct, at Γ.", "Between the two edge states r²SCAN gives a gap of 0.37 eV, one step of GW from it gives 0.90 and evGW₀ gives 0.98.", "One step keeps only the share Z of the correction, 0.72 at the top and 0.74 at the bottom.", "Convergence: the first step is our DFT code's, extrapolated in its k-mesh, and with that program's own correction for its incomplete basis, which VASP's cycles lack. What the cycles add to it is VASP's, on 2 k-points with the screening cut off at 100 eV. The numerical error is about ±0.28 eV, its largest part from the first step. That error's share from the basis isn't measured for this crystal, but is taken as 40% of G₀W₀'s correction for it, and at least 0.25 eV, with more for the cycles.", "The compact d levels of Ag converge very slowly with the basis in GW, so where they form a band edge, the gap rests on our DFT code's correction for that basis, and may be off by a few tenths of an eV. Spin–orbit coupling narrows r²SCAN's gap by 0.03 eV, which isn't included."], "on_the_method": {"caveats": ["The compact d levels of Ag converge very slowly with the basis in GW, so where they form a band edge, the gap rests on our DFT code's correction for that basis, and may be off by a few tenths of an eV.", "The numerical error is about ±0.28 eV, its largest part from the first step. That error's share from the basis isn't measured for this crystal, but is taken as 40% of G₀W₀'s correction for it, and at least 0.25 eV, with more for the cycles."], "uncertainty_of_the_calculation": {"band gap": "0.28 eV"}}}, "run_times": {"this_calculation": ["Our DFT code, G₀W₀@r²SCAN quasiparticle energies with their ground state (30 atoms, 4 k-points, 1,844 bands, 100 eV screening cutoff): 82 s on 16 vCPUs (AMD EPYC).", "Our DFT code, G₀W₀@r²SCAN quasiparticle energies with their ground state, 2 runs (30 atoms, 1,844 bands, 100 eV screening cutoff): 66 s (8 k-points) and 2.6 min (16 k-points) on 60 vCPUs (AMD EPYC).", "Our DFT code, r²SCAN single point with band energies, 3 runs (30 atoms, 36 k-points, bands at 1 k-point): 22 to 30 s each on 16 vCPUs, summing to 75 s.", "Our DFT code, G₀W₀@r²SCAN quasiparticle energies without the basis correction, with their ground state (30 atoms, 16 k-points, 1,844 bands, 100 eV screening cutoff): 4.6 min on 16 vCPUs (Intel Xeon).", "Our DFT code, G₀W₀@r²SCAN quasiparticle energies with the basis correction, with their ground state (30 atoms, 16 k-points, 1,182 bands, 100 eV screening cutoff): 5.0 min on 16 vCPUs (Intel Xeon).", "Our DFT code, r²SCAN+SOC single point with band energies (30 atoms, 24 k-points, with a search for the band edges over many further k-points): 2.5 min on 16 vCPUs (AMD EPYC)."]}}